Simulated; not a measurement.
{"material": "ZrC on Si(001)", "family": "metallic compounds on silicon and germanium", "design": {"semiconductor": "Si", "face": "(001)", "contact": "ZrC"}, "name": "ZrC on Si(001)", "semiconductor": "Si", "semiconductor_face": "(001)", "contact": "ZrC", "contact_structure": "rock salt", "contact_space_group": "Fm-3m", "spin": "none, so any magnetic order is left out", "terminating_element": null, "segregated_element": null, "method": "Periodic cells of alternating semiconductor and contact, each with two interfaces and its own orientation of the contact, which takes the strain. The learned potential PET-MAD chose each cell's endings and arrangement. Our DFT code then relaxed all but the semiconductor's middle in r²SCAN (PAW, 480 eV). A barrier joins r²SCAN's Fermi level to the bulk's HSE06 band edges through the electrostatic potential in that middle, with spin–orbit coupling in the valence edge. It and the interface energy are means of the cell's two interfaces. The interface energy is against the bulk semiconductor and the strained contact, whose strain energy is the learned potential's, at the chemical potentials given, which are in the middle of any range that is left free, and against the pure element for any added atoms. That with no reservoir has each cell at the potentials that favour it least, of those that the two crystals allow. A relaxation has settled once its forces are under 0.12 eV/Å and the next step promises under 0.03 eV, or once they are under 0.35 eV/Å and two steps have gained under 0.03 eV.", "check_against_measurements": {"summary": "This method failed its comparison with measurements on such contacts. Against published barriers of 12 compound contacts on Si and Ge, half of them sputtered nitrides and most with one reading, it was 0.30 eV off (root mean square). The difference between two contacts was 0.36 eV off, which is worse than the 0.26 eV of predicting none, and had the right sign in only 7 of 18 pairs that differ by 0.2 eV or more. Three of the nitrides, including the worst miss, had an amorphous layer at the interface, which the calculation lacks, but it fails without them too. SiGe and interface energies are unchecked. So these values are this method's, and aren't known to be a real contact's.", "properties": {}}, "notes": ["every interface is clean and at 0 K; the search lets the outer 3 to 4 Å of each crystal mix, which for a reactive metal can take up most or all of the contact, as that may be only 11 Å thick", "the search is short and can miss the lowest arrangement, and the barriers have no image lowering or band bending", "the k-mesh is shifted to leave out the zone's centre, so states at a band's very edge aren't sampled; a negative barrier means that the Fermi level lies in the band, and its size is rough", "VASP supplied the band edges' small steps from the k-mesh to the true extrema, and the spin–orbit shift"], "caution": "Some of these results are doubtful; see the notes after them.", "electron_barrier_eV": 0.27, "hole_barrier_eV": 0.85, "hse06_band_gap_eV": 1.12, "interface_energy_J_per_m2": 1.2, "interface_energy_with_no_reservoir_J_per_m2": 1.97, "values_are": "means over the cells", "cells_without_a_result": 0, "barrier_standard_error_eV": 0.1, "barrier_standard_error_is": "from the 0.14 eV by which such a contact's cells usually scatter", "chemical_potentials_against_the_elements_eV": {"Si": 0.0, "Zr": -1.07, "C": -1.07}, "cells": [{"contact_face": "(100)", "contact_strains_percent": [3.3, 3.3], "area_angstrom2": 59.2, "formula": "C25Si65Zr33", "electron_barrier_eV": 0.19, "hole_barrier_eV": 0.93, "interface_energy_J_per_m2": 1.13, "depth_of_the_deepest_atom_whose_bonding_differs_from_the_bulks_angstrom": 4.2, "k_mesh": [4, 4, 1], "largest_force_eV_per_angstrom": 0.083, "relaxation_settled": true, "thickest_mixed_layer_angstrom": 2.1, "contact_atoms": 58, "contact_atoms_over_3.6_angstrom_from_the_semiconductors": 38, "structure_from_the_learned_potential": {"lattice_angstrom": [[7.693, 0.0, 0.0], [0.0, 7.693, 0.0], [-1.962, -2.715, 35.415]], "species": ["Zr", "C", "Zr", "Zr", "C", "C", "Zr", "Zr", "C", "C", "Zr", "Zr", "C", "Zr", "Zr", "Zr", "C", "Si", "Si", "Si", "Si", "Zr", "Si", "Si", "Si", "Si", "Si", "Si", "Si", "Si", "Si", "Si", "Si", "Si", "Si", "Si", "Si", "Si", "Si", "Si", "Si", "Si", "Si", "Si", "Si", "Si", "Si", "Si", "Si", "Si", "Si", "Si", "Si", "Si", "Si", "Si", "Si", "Si", "Si", "Si", "Si", "Si", "Si", "Si", "Si", "Si", "Si", "Si", "Si", "Si", "Si", "Si", "Si", "Si", "Si", "Si", "Si", "Si", "Zr", "Si", "Zr", "Si", "Si", "Si", "Si", "C", "Zr", "C", "Zr", "Zr", "Zr", "C", "Zr", "C", "Zr", "C", "Zr", "C", "Zr", "C", "C", "Zr", "Zr", "Zr", "Zr", "Zr", "Zr", "Zr", "C", "C", "C", "C", "C", "Zr", "Zr", "Zr", "Zr", "Zr", "C", "C", "C", "C", "C"], "cartesian_positions_angstrom": [[3.342, 6.863, -14.276], [2.541, 4.53, -14.164], [1.76, 2.209, -14.234], [0.23, 5.284, -14.201], [5.607, 6.075, -14.129], [4.076, 1.44, -14.155], [4.84, 3.781, -14.198], [6.411, 0.681, -14.186], [7.175, 2.978, -14.091], [1.026, 7.618, -14.083], [2.528, 4.613, -11.992], [4.149, 1.561, -11.965], [0.244, 5.319, -11.894], [5.695, 5.892, -11.878], [1.059, 7.451, -11.878], [7.063, 3.119, -11.836], [4.814, 3.742, -11.828], [6.447, 0.63, -11.158], [1.854, 2.292, -10.859], [3.544, 6.786, -10.492], [0.096, 5.127, -10.035], [4.162, 3.803, -9.611], [3.504, 1.17, -9.281], [6.228, 1.914, -8.97], [5.846, 5.85, -8.905], [2.016, 5.725, -8.899], [1.073, 1.965, -8.688], [1.889, 7.681, -7.535], [5.782, 0.05, -7.53], [1.938, 3.816, -7.464], [5.838, 3.885, -7.472], [3.884, 3.826, -6.12], [3.835, 0.011, -6.158], [0.033, 3.873, -6.093], [-0.02, -0.015, -6.115], [3.846, 5.77, -4.76], [3.846, 1.923, -4.76], [0.0, 5.77, -4.76], [0.0, 1.923, -4.76], [5.77, 1.923, -3.4], [5.77, 5.77, -3.4], [1.923, 1.923, -3.4], [1.923, 5.77, -3.4], [5.77, 3.846, -2.04], [5.77, 7.693, -2.04], [1.923, 3.846, -2.04], [1.923, 7.693, -2.04], [0.0, 0.0, -0.68], [0.0, 3.846, -0.68], [3.846, 0.0, -0.68], [3.846, 3.846, -0.68], [0.0, 1.923, 0.68], [0.0, 5.77, 0.68], [3.846, 1.923, 0.68], [3.846, 5.77, 0.68], [1.923, 5.77, 2.04], [1.923, 1.923, 2.04], [5.77, 5.77, 2.04], [5.77, 1.923, 2.04], [1.923, 7.693, 3.4], [1.923, 3.846, 3.4], [5.77, 7.693, 3.4], [5.77, 3.846, 3.4], [3.846, 3.846, 4.76], [3.846, 0.0, 4.76], [0.0, 3.846, 4.76], [0.0, 0.0, 4.76], [3.772, 5.789, 6.132], [3.866, 1.902, 6.182], [7.68, 5.752, 6.04], [7.71, 1.944, 6.123], [5.797, 5.609, 7.363], [5.812, 1.73, 7.509], [1.763, 5.752, 7.518], [1.923, 1.942, 7.53], [5.511, 3.684, 8.803], [6.854, 6.983, 9.011], [1.837, 3.862, 9.032], [3.817, 5.987, 9.165], [1.76, 0.004, 9.042], [7.66, 1.868, 9.569], [7.061, 4.855, 10.172], [5.21, 0.511, 10.245], [3.732, 3.522, 10.545], [2.145, 6.37, 11.306], [0.476, 1.808, 11.881], [2.857, 1.105, 11.894], [6.76, 4.862, 12.02], [1.208, 3.976, 12.006], [7.407, 7.282, 12.055], [6.001, 2.553, 12.087], [5.19, 0.3, 12.104], [4.632, 5.751, 12.105], [2.872, 1.068, 14.191], [0.606, 1.796, 14.294], [7.537, 7.198, 14.255], [2.132, 6.417, 14.304], [1.364, 4.112, 14.25], [6.768, 4.883, 14.336], [4.419, 5.648, 14.278], [5.933, 2.597, 14.282], [5.156, 0.33, 14.341], [3.636, 3.37, 14.398], [1.337, 4.129, 16.616], [5.982, 2.582, 16.621], [2.872, 1.039, 16.604], [7.502, 7.206, 16.611], [4.439, 5.684, 16.627], [5.194, 0.273, 16.63], [2.124, 6.435, 16.571], [6.743, 4.897, 16.624], [3.65, 3.356, 16.584], [0.58, 1.811, 16.594], [6.724, 4.89, 18.936], [3.674, 3.349, 18.925], [0.581, 1.812, 18.917], [5.186, 0.284, 18.943], [2.132, 6.449, 18.916], [2.89, 1.042, 18.922], [7.506, 7.198, 18.971], [4.434, 5.66, 18.972], [1.354, 4.126, 18.951], [5.96, 2.587, 18.933]]}, "structure_relaxed_in_r2scan": {"lattice_angstrom": [[7.693, 0.0, 0.0], [0.0, 7.693, 0.0], [-1.988, -2.776, 35.537]], "species": ["Zr", "C", "Zr", "Zr", "C", "C", "Zr", "Zr", "C", "C", "Zr", "Zr", "C", "Zr", "Zr", "Zr", "C", "Si", "Si", "Si", "Si", "Zr", "Si", "Si", "Si", "Si", "Si", "Si", "Si", "Si", "Si", "Si", "Si", "Si", "Si", "Si", "Si", "Si", "Si", "Si", "Si", "Si", "Si", "Si", "Si", "Si", "Si", "Si", "Si", "Si", "Si", "Si", "Si", "Si", "Si", "Si", "Si", "Si", "Si", "Si", "Si", "Si", "Si", "Si", "Si", "Si", "Si", "Si", "Si", "Si", "Si", "Si", "Si", "Si", "Si", "Si", "Si", "Si", "Zr", "Si", "Zr", "Si", "Si", "Si", "Si", "C", "Zr", "C", "Zr", "Zr", "Zr", "C", "Zr", "C", "Zr", "C", "Zr", "C", "Zr", "C", "C", "Zr", "Zr", "Zr", "Zr", "Zr", "Zr", "Zr", "C", "C", "C", "C", "C", "Zr", "Zr", "Zr", "Zr", "Zr", "C", "C", "C", "C", "C"], "cartesian_positions_angstrom": [[3.358, 6.918, -14.379], [2.549, 4.593, -14.25], [1.779, 2.268, -14.325], [0.249, 5.347, -14.286], [5.624, 6.135, -14.23], [4.086, 1.508, -14.26], [4.84, 3.858, -14.298], [6.429, 0.742, -14.294], [7.183, 3.052, -14.191], [1.041, 7.675, -14.157], [2.529, 4.66, -12.057], [4.153, 1.636, -12.091], [0.221, 5.375, -11.957], [5.683, 5.986, -11.973], [1.082, 7.497, -11.943], [7.078, 3.189, -11.961], [4.823, 3.795, -11.911], [6.455, 0.723, -11.239], [1.816, 2.324, -11.012], [3.558, 6.732, -10.495], [0.086, 5.2, -10.103], [4.166, 3.798, -9.723], [3.415, 1.155, -9.515], [6.454, 1.926, -8.952], [5.815, 5.84, -8.937], [2.01, 5.735, -8.894], [1.213, 1.929, -8.66], [1.847, 7.636, -7.449], [5.779, 0.051, -7.564], [1.955, 3.814, -7.435], [5.868, 3.858, -7.512], [3.914, 3.823, -6.129], [3.838, 0.012, -6.163], [0.034, 3.876, -6.097], [-0.059, -0.027, -6.096], [3.846, 5.77, -4.76], [3.846, 1.923, -4.76], [0.0, 5.77, -4.76], [0.0, 1.923, -4.76], [5.77, 1.923, -3.4], [5.77, 5.77, -3.4], [1.923, 1.923, -3.4], [1.923, 5.77, -3.4], [5.77, 3.846, -2.04], [5.77, 7.693, -2.04], [1.923, 3.846, -2.04], [1.923, 7.693, -2.04], [0.0, 0.0, -0.68], [0.0, 3.846, -0.68], [3.846, 0.0, -0.68], [3.846, 3.846, -0.68], [0.0, 1.923, 0.68], [0.0, 5.77, 0.68], [3.846, 1.923, 0.68], [3.846, 5.77, 0.68], [1.923, 5.77, 2.04], [1.923, 1.923, 2.04], [5.77, 5.77, 2.04], [5.77, 1.923, 2.04], [1.923, 7.693, 3.4], [1.923, 3.846, 3.4], [5.77, 7.693, 3.4], [5.77, 3.846, 3.4], [3.846, 3.846, 4.76], [3.846, 0.0, 4.76], [0.0, 3.846, 4.76], [0.0, 0.0, 4.76], [3.755, 5.776, 6.145], [3.897, 1.914, 6.148], [7.647, 5.756, 6.046], [7.727, 1.946, 6.14], [5.779, 5.561, 7.402], [5.816, 1.732, 7.509], [1.727, 5.757, 7.524], [1.981, 1.964, 7.52], [5.487, 3.65, 8.846], [6.816, 6.928, 9.083], [1.785, 3.854, 9.035], [3.752, 5.946, 9.203], [1.862, 0.077, 8.992], [7.61, 1.774, 9.6], [7.082, 4.82, 10.174], [5.157, 0.487, 10.286], [3.72, 3.512, 10.602], [2.142, 6.376, 11.336], [0.44, 1.812, 11.902], [2.835, 1.109, 11.948], [6.735, 4.84, 12.024], [1.216, 3.98, 12.026], [7.41, 7.264, 12.11], [5.976, 2.557, 12.097], [5.205, 0.271, 12.142], [4.628, 5.759, 12.117], [2.867, 1.072, 14.221], [0.584, 1.795, 14.342], [7.526, 7.202, 14.285], [2.12, 6.408, 14.36], [1.341, 4.113, 14.277], [6.756, 4.877, 14.361], [4.407, 5.648, 14.306], [5.936, 2.59, 14.315], [5.145, 0.334, 14.358], [3.63, 3.374, 14.424], [1.329, 4.124, 16.647], [5.969, 2.579, 16.655], [2.866, 1.045, 16.651], [7.488, 7.204, 16.652], [4.437, 5.683, 16.658], [5.192, 0.268, 16.653], [2.115, 6.436, 16.599], [6.729, 4.896, 16.646], [3.642, 3.353, 16.604], [0.567, 1.81, 16.624], [6.719, 4.889, 18.952], [3.666, 3.347, 18.952], [0.564, 1.81, 18.943], [5.177, 0.284, 18.962], [2.121, 6.449, 18.931], [2.88, 1.043, 18.95], [7.493, 7.2, 18.996], [4.426, 5.668, 18.998], [1.344, 4.128, 18.983], [5.949, 2.591, 18.966]]}}, {"contact_face": "(110)", "contact_strains_percent": [-0.0, -5.7], "area_angstrom2": 88.8, "formula": "C46Si106Zr50", "electron_barrier_eV": 0.35, "hole_barrier_eV": 0.77, "interface_energy_J_per_m2": 1.28, "rough_electron_barriers_at_the_semiconductors_upper_and_lower_faces_from_the_field_in_its_middle_eV": [0.29, 0.41], "k_mesh": [4, 2, 1], "largest_force_eV_per_angstrom": 0.088, "relaxation_settled": true, "thickest_mixed_layer_angstrom": 0.8, "contact_atoms": 96, "contact_atoms_over_3.6_angstrom_from_the_semiconductors": 53, "structure_from_the_learned_potential": {"lattice_angstrom": [[7.693, 0.0, 0.0], [0.0, 11.539, 0.0], [0.519, 0.581, 37.619]], "species": ["Zr", "Zr", "Zr", "Zr", "Zr", "Zr", "C", "C", "C", "C", "C", "C", "C", "Zr", "Zr", "Zr", "C", "Zr", "Zr", "Zr", "C", "C", "C", "C", "Si", "Si", "Si", "Si", "Si", "Zr", "Si", "Si", "Si", "Si", "Si", "Si", "Si", "Si", "Si", "Si", "Si", "Si", "Si", "Si", "Si", "Si", "Si", "Si", "Si", "Si", "Si", "Si", "Si", "Si", "Si", "Si", "Si", "Si", "Si", "Si", "Si", "Si", "Si", "Si", "Si", "Si", "Si", "Si", "Si", "Si", "Si", "Si", "Si", "Si", "Si", "Si", "Si", "Si", "Si", "Si", "Si", "Si", "Si", "Si", "Si", "Si", "Si", "Si", "Si", "Si", "Si", "Si", "Si", "Si", "Si", "Si", "Si", "Si", "Si", "Si", "Si", "Si", "Si", "Si", "Si", "Si", "Si", "Si", "Si", "Si", "Si", "Si", "Si", "Si", "Si", "Si", "Si", "Si", "Si", "Si", "Si", "Si", "Si", "Si", "Si", "Si", "Zr", "Si", "Si", "Si", "Si", "Si", "C", "C", "C", "C", "Zr", "Zr", "Zr", "Zr", "Zr", "Zr", "C", "C", "C", "C", "C", "C", "Zr", "Zr", "Zr", "Zr", "Zr", "Zr", "Zr", "Zr", "Zr", "Zr", "Zr", "Zr", "C", "C", "C", "C", "C", "C", "Zr", "Zr", "Zr", "Zr", "Zr", "Zr", "C", "C", "C", "C", "C", "C", "Zr", "Zr", "Zr", "Zr", "Zr", "Zr", "C", "C", "C", "C", "C", "C", "Zr", "Zr", "Zr", "Zr", "Zr", "Zr", "C", "C", "C", "C", "C", "C"], "cartesian_positions_angstrom": [[2.682, 4.392, -14.491], [0.126, 6.303, -14.479], [5.249, 2.467, -14.47], [2.672, 10.16, -14.423], [0.1, 0.549, -14.408], [5.253, 8.235, -14.386], [1.419, 8.236, -14.346], [6.539, 4.387, -14.34], [3.985, 6.31, -14.33], [1.391, 2.454, -14.292], [6.499, 10.17, -14.264], [3.944, 0.537, -14.262], [3.962, 3.443, -12.8], [5.263, 5.333, -12.791], [0.128, 9.158, -12.753], [2.683, 7.273, -12.758], [1.461, 5.354, -12.731], [2.675, 1.538, -12.723], [5.203, 11.141, -12.679], [0.116, 3.469, -12.655], [6.48, 1.479, -12.615], [6.512, 7.248, -12.6], [1.386, 11.154, -12.475], [3.952, 9.217, -12.381], [0.243, 6.414, -11.691], [2.691, 4.301, -11.676], [5.247, 2.641, -11.643], [0.021, 0.532, -11.486], [2.567, 10.075, -11.424], [5.28, 8.173, -10.946], [3.702, 5.948, -10.243], [7.239, 10.01, -10.16], [4.09, 1.243, -10.122], [0.202, 2.4, -9.956], [7.622, 4.995, -9.905], [1.734, 9.765, -9.148], [5.635, 5.674, -8.852], [2.179, 1.963, -8.815], [5.907, 1.842, -8.754], [5.373, 9.747, -8.768], [1.869, 5.737, -8.776], [1.843, 7.804, -7.648], [1.973, 11.529, -7.553], [5.731, 7.704, -7.558], [5.722, 3.795, -7.436], [2.048, 3.849, -7.408], [5.818, 11.526, -7.344], [3.841, 0.006, -6.099], [3.885, 3.844, -6.03], [3.781, 7.704, -6.199], [0.085, -0.017, -6.103], [0.027, 3.839, -6.142], [-0.022, 7.712, -6.179], [3.846, 1.923, -4.76], [3.846, 5.77, -4.76], [3.846, 9.616, -4.76], [0.0, 1.923, -4.76], [0.0, 5.77, -4.76], [0.0, 9.616, -4.76], [5.77, 9.616, -3.4], [5.77, 1.923, -3.4], [5.77, 5.77, -3.4], [1.923, 9.616, -3.4], [1.923, 1.923, -3.4], [1.923, 5.77, -3.4], [5.77, 11.539, -2.04], [5.77, 3.846, -2.04], [5.77, 7.693, -2.04], [1.923, 11.539, -2.04], [1.923, 3.846, -2.04], [1.923, 7.693, -2.04], [0.0, 7.693, -0.68], [0.0, 0.0, -0.68], [0.0, 3.846, -0.68], [3.846, 7.693, -0.68], [3.846, 0.0, -0.68], [3.846, 3.846, -0.68], [0.0, 9.616, 0.68], [0.0, 1.923, 0.68], [0.0, 5.77, 0.68], [3.846, 9.616, 0.68], [3.846, 1.923, 0.68], [3.846, 5.77, 0.68], [1.923, 5.77, 2.04], [1.923, 9.616, 2.04], [1.923, 1.923, 2.04], [5.77, 5.77, 2.04], [5.77, 9.616, 2.04], [5.77, 1.923, 2.04], [1.923, 7.693, 3.4], [1.923, 11.539, 3.4], [1.923, 3.846, 3.4], [5.77, 7.693, 3.4], [5.77, 11.539, 3.4], [5.77, 3.846, 3.4], [3.846, 3.846, 4.76], [3.846, 7.693, 4.76], [3.846, 0.0, 4.76], [0.0, 3.846, 4.76], [0.0, 7.693, 4.76], [0.0, 0.0, 4.76], [3.818, 5.777, 6.161], [3.882, 9.606, 6.133], [3.835, 1.929, 6.07], [7.677, 5.763, 6.17], [7.692, 9.618, 6.044], [7.686, 1.922, 6.163], [1.876, 9.551, 7.381], [1.98, 1.918, 7.476], [5.69, 1.941, 7.476], [5.868, 9.637, 7.478], [1.902, 5.743, 7.565], [5.736, 5.799, 7.556], [2.236, 11.443, 8.652], [5.81, 0.027, 8.842], [1.833, 7.74, 8.84], [1.948, 3.773, 8.906], [5.604, 3.853, 8.91], [5.833, 7.756, 8.929], [3.804, 8.402, 9.943], [7.604, 3.338, 10.052], [4.011, 10.787, 10.144], [0.013, 7.695, 10.419], [7.166, 1.022, 10.473], [3.763, 3.857, 10.486], [1.561, 11.505, 10.837], [5.826, 5.775, 11.368], [0.632, 9.566, 11.925], [3.145, 2.086, 12.017], [3.157, 7.591, 12.019], [0.642, 4.116, 12.12], [5.743, 0.11, 12.136], [4.564, 6.848, 12.98], [1.992, 8.762, 12.977], [4.465, 1.165, 13.027], [6.959, 5.004, 13.055], [3.202, 10.754, 13.067], [3.192, 4.968, 13.089], [5.776, 8.8, 13.104], [0.67, 6.839, 13.12], [0.649, 1.18, 13.133], [5.784, 3.015, 13.188], [1.895, 0.148, 14.652], [4.506, 9.778, 14.673], [7.04, 7.869, 14.675], [4.475, 3.978, 14.701], [7.058, 2.094, 14.748], [1.925, 5.919, 14.736], [5.75, 5.932, 14.771], [3.221, 7.842, 14.827], [0.68, 9.728, 14.836], [3.222, 2.057, 14.864], [5.741, 0.193, 14.888], [0.592, 4.051, 14.905], [5.763, 3.051, 16.494], [5.766, 8.822, 16.458], [3.207, 4.964, 16.459], [0.638, 1.12, 16.47], [3.199, 10.731, 16.471], [0.63, 6.894, 16.465], [4.484, 6.896, 16.448], [4.472, 1.117, 16.443], [1.916, 8.82, 16.424], [7.044, 4.97, 16.455], [1.919, 3.042, 16.457], [7.056, 10.733, 16.433], [3.196, 2.082, 18.176], [3.2, 7.856, 18.161], [0.641, 4.007, 18.176], [5.767, 0.156, 18.179], [0.632, 9.779, 18.164], [5.762, 5.936, 18.158], [1.915, 5.934, 18.14], [1.923, 0.152, 18.148], [7.043, 7.86, 18.141], [4.485, 4.002, 18.149], [7.049, 2.075, 18.15], [4.478, 9.78, 18.141], [0.638, 1.115, 19.853], [0.632, 6.9, 19.833], [5.77, 3.04, 19.84], [3.198, 10.738, 19.854], [5.759, 8.822, 19.85], [3.201, 4.972, 19.83], [7.049, 4.967, 19.856], [7.041, 10.739, 19.869], [4.485, 6.896, 19.852], [1.92, 3.038, 19.863], [4.48, 1.116, 19.872], [1.915, 8.82, 19.863], [5.758, 0.155, 21.555], [5.77, 5.936, 21.515], [3.194, 2.08, 21.54], [0.628, 9.779, 21.544], [3.21, 7.866, 21.529], [0.638, 4.003, 21.535], [4.489, 3.996, 21.529], [4.48, 9.786, 21.595], [1.914, 5.937, 21.522], [7.058, 2.065, 21.564], [1.916, 0.157, 21.592], [7.031, 7.87, 21.569]]}, "structure_relaxed_in_r2scan": {"lattice_angstrom": [[7.693, 0.0, 0.0], [0.0, 11.539, 0.0], [0.549, 0.603, 37.627]], "species": ["Zr", "Zr", "Zr", "Zr", "Zr", "Zr", "C", "C", "C", "C", "C", "C", "C", "Zr", "Zr", "Zr", "C", "Zr", "Zr", "Zr", "C", "C", "C", "C", "Si", "Si", "Si", "Si", "Si", "Zr", "Si", "Si", "Si", "Si", "Si", "Si", "Si", "Si", "Si", "Si", "Si", "Si", "Si", "Si", "Si", "Si", "Si", "Si", "Si", "Si", "Si", "Si", "Si", "Si", "Si", "Si", "Si", "Si", "Si", "Si", "Si", "Si", "Si", "Si", "Si", "Si", "Si", "Si", "Si", "Si", "Si", "Si", "Si", "Si", "Si", "Si", "Si", "Si", "Si", "Si", "Si", "Si", "Si", "Si", "Si", "Si", "Si", "Si", "Si", "Si", "Si", "Si", "Si", "Si", "Si", "Si", "Si", "Si", "Si", "Si", "Si", "Si", "Si", "Si", "Si", "Si", "Si", "Si", "Si", "Si", "Si", "Si", "Si", "Si", "Si", "Si", "Si", "Si", "Si", "Si", "Si", "Si", "Si", "Si", "Si", "Si", "Zr", "Si", "Si", "Si", "Si", "Si", "C", "C", "C", "C", "Zr", "Zr", "Zr", "Zr", "Zr", "Zr", "C", "C", "C", "C", "C", "C", "Zr", "Zr", "Zr", "Zr", "Zr", "Zr", "Zr", "Zr", "Zr", "Zr", "Zr", "Zr", "C", "C", "C", "C", "C", "C", "Zr", "Zr", "Zr", "Zr", "Zr", "Zr", "C", "C", "C", "C", "C", "C", "Zr", "Zr", "Zr", "Zr", "Zr", "Zr", "C", "C", "C", "C", "C", "C", "Zr", "Zr", "Zr", "Zr", "Zr", "Zr", "C", "C", "C", "C", "C", "C"], "cartesian_positions_angstrom": [[2.67, 4.392, -14.502], [0.108, 6.288, -14.492], [5.231, 2.452, -14.495], [2.64, 10.134, -14.457], [0.087, 0.532, -14.425], [5.234, 8.211, -14.401], [1.399, 8.212, -14.374], [6.521, 4.369, -14.347], [3.962, 6.301, -14.358], [1.378, 2.437, -14.304], [6.483, 10.151, -14.281], [3.92, 0.529, -14.285], [3.94, 3.43, -12.801], [5.252, 5.297, -12.803], [0.101, 9.139, -12.746], [2.649, 7.257, -12.771], [1.46, 5.341, -12.734], [2.666, 1.532, -12.755], [5.184, 11.132, -12.698], [0.096, 3.456, -12.647], [6.458, 1.456, -12.637], [6.49, 7.214, -12.606], [1.359, 11.149, -12.492], [3.93, 9.21, -12.397], [0.237, 6.413, -11.667], [2.657, 4.247, -11.638], [5.27, 2.677, -11.622], [0.002, 0.532, -11.469], [2.53, 10.036, -11.438], [5.261, 8.195, -10.956], [3.709, 5.927, -10.251], [7.226, 10.035, -10.144], [4.108, 1.228, -10.122], [0.188, 2.447, -9.928], [7.637, 4.996, -9.88], [1.725, 9.775, -9.154], [5.629, 5.652, -8.836], [2.2, 1.999, -8.831], [5.902, 1.84, -8.725], [5.303, 9.772, -8.783], [1.886, 5.766, -8.754], [1.845, 7.826, -7.641], [1.986, 11.556, -7.567], [5.733, 7.718, -7.582], [5.727, 3.787, -7.416], [2.058, 3.867, -7.404], [5.835, 11.513, -7.34], [3.849, 0.008, -6.104], [3.888, 3.843, -6.02], [3.79, 7.711, -6.206], [0.102, -0.021, -6.105], [0.037, 3.84, -6.139], [-0.029, 7.715, -6.18], [3.846, 1.923, -4.76], [3.846, 5.77, -4.76], [3.846, 9.616, -4.76], [0.0, 1.923, -4.76], [0.0, 5.77, -4.76], [0.0, 9.616, -4.76], [5.77, 9.616, -3.4], [5.77, 1.923, -3.4], [5.77, 5.77, -3.4], [1.923, 9.616, -3.4], [1.923, 1.923, -3.4], [1.923, 5.77, -3.4], [5.77, 11.539, -2.04], [5.77, 3.846, -2.04], [5.77, 7.693, -2.04], [1.923, 11.539, -2.04], [1.923, 3.846, -2.04], [1.923, 7.693, -2.04], [0.0, 7.693, -0.68], [0.0, 0.0, -0.68], [0.0, 3.846, -0.68], [3.846, 7.693, -0.68], [3.846, 0.0, -0.68], [3.846, 3.846, -0.68], [0.0, 9.616, 0.68], [0.0, 1.923, 0.68], [0.0, 5.77, 0.68], [3.846, 9.616, 0.68], [3.846, 1.923, 0.68], [3.846, 5.77, 0.68], [1.923, 5.77, 2.04], [1.923, 9.616, 2.04], [1.923, 1.923, 2.04], [5.77, 5.77, 2.04], [5.77, 9.616, 2.04], [5.77, 1.923, 2.04], [1.923, 7.693, 3.4], [1.923, 11.539, 3.4], [1.923, 3.846, 3.4], [5.77, 7.693, 3.4], [5.77, 11.539, 3.4], [5.77, 3.846, 3.4], [3.846, 3.846, 4.76], [3.846, 7.693, 4.76], [3.846, 0.0, 4.76], [0.0, 3.846, 4.76], [0.0, 7.693, 4.76], [0.0, 0.0, 4.76], [3.808, 5.777, 6.151], [3.86, 9.604, 6.136], [3.83, 1.927, 6.076], [7.672, 5.763, 6.16], [7.672, 9.615, 6.041], [7.672, 1.92, 6.165], [1.848, 9.54, 7.379], [1.964, 1.914, 7.467], [5.681, 1.942, 7.499], [5.844, 9.642, 7.476], [1.89, 5.725, 7.554], [5.725, 5.795, 7.537], [2.187, 11.439, 8.638], [5.78, 0.018, 8.874], [1.802, 7.716, 8.835], [1.952, 3.763, 8.912], [5.583, 3.865, 8.913], [5.826, 7.752, 8.909], [3.787, 8.38, 9.932], [7.586, 3.36, 10.071], [3.949, 10.761, 10.128], [-0.014, 7.655, 10.427], [7.161, 1.047, 10.506], [3.748, 3.854, 10.521], [1.564, 11.474, 10.838], [5.829, 5.755, 11.382], [0.646, 9.548, 11.908], [3.156, 2.108, 12.058], [3.165, 7.559, 12.01], [0.654, 4.129, 12.141], [5.788, 0.113, 12.174], [4.563, 6.87, 13.039], [2.017, 8.774, 12.978], [4.494, 1.173, 13.048], [6.967, 5.011, 13.089], [3.24, 10.774, 13.061], [3.205, 4.959, 13.089], [5.799, 8.8, 13.09], [0.69, 6.844, 13.136], [0.691, 1.215, 13.126], [5.799, 3.031, 13.21], [1.916, 0.16, 14.666], [4.542, 9.781, 14.683], [7.064, 7.882, 14.691], [4.479, 3.991, 14.731], [7.075, 2.114, 14.772], [1.933, 5.93, 14.759], [5.765, 5.938, 14.771], [3.248, 7.852, 14.83], [0.699, 9.73, 14.826], [3.242, 2.064, 14.888], [5.756, 0.215, 14.912], [0.607, 4.056, 14.911], [5.775, 3.064, 16.523], [5.792, 8.829, 16.472], [3.215, 4.977, 16.481], [0.653, 1.127, 16.483], [3.212, 10.729, 16.499], [0.653, 6.902, 16.481], [4.493, 6.909, 16.455], [4.492, 1.128, 16.464], [1.927, 8.834, 16.428], [7.064, 4.977, 16.457], [1.938, 3.051, 16.476], [7.072, 10.742, 16.438], [3.204, 2.094, 18.19], [3.217, 7.863, 18.171], [0.653, 4.014, 18.188], [5.781, 0.163, 18.188], [0.647, 9.785, 18.174], [5.774, 5.943, 18.165], [1.932, 5.944, 18.157], [1.936, 0.159, 18.163], [7.057, 7.864, 18.148], [4.5, 4.019, 18.166], [7.063, 2.087, 18.166], [4.494, 9.783, 18.157], [0.648, 1.12, 19.845], [0.646, 6.904, 19.829], [5.779, 3.047, 19.84], [3.212, 10.741, 19.846], [5.775, 8.824, 19.848], [3.213, 4.984, 19.832], [7.065, 4.976, 19.856], [7.055, 10.746, 19.863], [4.501, 6.901, 19.844], [1.929, 3.046, 19.864], [4.497, 1.121, 19.874], [1.926, 8.826, 19.855], [5.778, 0.156, 21.54], [5.783, 5.946, 21.508], [3.202, 2.087, 21.525], [0.638, 9.779, 21.543], [3.215, 7.872, 21.526], [0.654, 4.012, 21.528], [4.502, 4.006, 21.538], [4.49, 9.795, 21.592], [1.929, 5.938, 21.527], [7.063, 2.078, 21.571], [1.929, 0.165, 21.583], [7.054, 7.87, 21.57]]}}], "notes_on_the_results": {"notes": ["in 1 of its 2 cells the two crystals have mixed, so the interface isn't abrupt: the barrier there is that of the mixed layer found, and not of the contact's own crystal and face, and the interface energy includes the heat of that reaction, as far as this thin cell and short search let it go", "the search could add or remove atoms at the chemical potentials given, as if from a reservoir, and the interface energy includes what that gained; had the two crystals been their only source, with pure elements left over, the same cells would give 1.97 J/m², or less if those elements reacted in turn"]}, "run_times": ["structure search with the learned potential PET-MAD, 3 runs (95 to 202 atoms): 465 to 680 s each on 16 vCPUs (AMD EPYC, Intel Xeon).", "r²SCAN relaxation in our DFT code, 2 runs (123 to 202 atoms): 101 to 122 s each on 16 vCPUs (AMD EPYC, Intel Xeon).", "r²SCAN single point in our DFT code (123 atoms): 308 s on 16 vCPUs (Intel Xeon).", "r²SCAN single point in our DFT code (202 atoms): 163 s on 16 vCPUs (Intel Xeon)."]}